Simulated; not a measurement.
{"formula": "Ba4Pt", "space_group": "Cmce", "property": "Bader charges", "method": {"name": "r²SCAN+rVV10, with Bader's analysis of the density", "program": "our DFT code", "known_error": "In our tests on over 100 crystals, our DFT code's and VASP's mean charges of an element differed by 0.01 e in the median, and by about 0.3 e at most, in perchlorates, where our DFT code's match a calculation with all the electrons."}, "notes": ["Sites are numbered by element in the order of the structure's list, and are given only where an element's atoms differ by 0.05 e or more.", "A Bader charge is not an oxidation state: in a salt it's usually smaller, and in an alloy it also counts how the atoms share the space.", "Our own script averages the atoms' charges, and gives any maximum of the density on a bond between two like atoms of a non-metal or metalloid to those atoms.", "Electrons between the atoms, as in an electride, count as an atom's unless the density has a maximum there.", "The values leave out spin–orbit coupling.", "The remaining notes are on the crystal's structure and ground state.", "r²SCAN+rVV10 can give a metal moments that are too large, or that the real one lacks, and can choose the wrong order."], "caution": "The crystal's structure or ground state is in some doubt; see the notes after the results.", "values": {"mean_charges_e": {"Ba": 0.51, "Pt": -2.05}, "charges_of_unlike_sites_e": {"Ba1": 0.72, "Ba2": 0.31}, "mean_basin_volumes_Å3": {"Ba": 53.6, "Pt": 48.4}}, "structure": {"cell": {"a": 8.918, "b": 15.802, "c": 7.457}, "sites": [["Ba", "8e", 0.25, 0.0771, 0.25], ["Ba", "8f", 0, 0.1643, 0.7805], ["Pt", "4a", 0, 0, 0]], "relaxed_in": "r²SCAN+rVV10", "starting_structure": "a calculated one from the Alexandria database"}, "ground_state": {"method": "r²SCAN+rVV10", "program": "our DFT code", "energy_above_hull_meV_per_atom": 0, "magnetic_order": "ferromagnetic", "kind_of_order_is_decided_in_this_method": false}, "notes_on_the_results": {"notes": ["The remaining notes are on the crystal's structure and ground state.", "The magnetic order is undecided, since no order with opposed spins was tried."]}, "run_times": {"this_property": ["Our DFT code, r²SCAN+rVV10 single point with Bader charges (10 atoms, 200 k-points, spin-polarised): 79 s on 16 vCPUs (Intel Xeon)."]}}